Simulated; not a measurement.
{"series": "Sharp joins of Rh and rock-salt TaN", "what_changes": "their faces or their orientation, and with those the strains of the match", "about": "These values are gathered from the members' own records, and the series may have further members that aren't given here. A pair of members is compared in the methods that have both. The methods disagree on it if two put it in opposite orders, each by more than any stated margin, and it's otherwise too close to tell if one is within that margin. Signs are counted likewise. A percentage is null where the mean size is within the margin. Agreement between methods doesn't show that they're right.", "quantities": [{"quantity": "the specific resistance at 300 K, in fΩ m²"}, {"quantity": "the work of adhesion (the least, where several interfaces were parted), in J/m²", "methods_and_checks": ["Plane-wave DFT, at 0 K, with the other methods as single points. Works of adhesion missed our lab check, on 12 similar pairs, nearly all with Cu. Clean cells at 0 K differed from the measurements, most of which were made hot, by 99% of their size on average (10 too high)."], "members": [{"member": "N-terminated rock-salt TaN(111) | Rh(111)", "note": "3:4 cells of TaN:Rh, with their closest rows of metal atoms 30° apart and strains of up to 0.1%. At the TaN's face with the upper Rh, 2 of the outer plane's 3 Ta atoms in a repeat lie 1.9 Å out from their sites, beyond the outer N plane's mean height. So that face is N-terminated only as it was cut. Beneath that N plane, one level of the TaN is crossed by only 3 Ta–N bonds under 2.6 Å, for the crystal's 9. Its work is counted to the lower of two forms of the bare TaN, rebuilt or as cut, and so needn't be that of a quick cleavage. No cut within the TaN was tried, though one through its thinned Ta plane may well be weaker.", "r²SCAN": 2.9, "PBEsol": 2.63, "RPBE": 2.36}, {"member": "Ta-terminated rock-salt TaN(111) | Rh(111)", "note": "3:4 cells of TaN:Rh, with their closest rows of metal atoms 30° apart and strains of up to 0.1%. These values are for the TaN's ideal Ta face. The lowest form that we found with N moved out from beneath such a face (1 N, where each plane has 3 sites) is 0.55 J/m² higher in r²SCAN (9% of that interface's work). So small a repeat can't show whether a smaller share would gain.", "r²SCAN": 5.92, "PBEsol": 6.13, "RPBE": 5.1}], "agreement": {"margin": 0.05, "all methods": {"on_each_member's_sign": {"agree": 2, "disagree": 0}, "on_each_pair's_order": {"agree": 1, "disagree": 0}}, "PBEsol against r²SCAN": {"on_each_member's_sign": {"agree": 2, "disagree": 0}, "on_each_pair's_order": {"agree": 1, "disagree": 0}, "mean_difference": -0.03, "mean_absolute_difference_as_percent_of_the_mean_size": 5.4, "mean_absolute_difference_in_changes_between_members_as_percent_of_their_mean_size": 15.9}, "RPBE against r²SCAN": {"on_each_member's_sign": {"agree": 2, "disagree": 0}, "on_each_pair's_order": {"agree": 1, "disagree": 0}, "mean_difference": -0.68, "mean_absolute_difference_as_percent_of_the_mean_size": 15.4, "mean_absolute_difference_in_changes_between_members_as_percent_of_their_mean_size": 9.3}}}]}